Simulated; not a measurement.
{"formula": "La2NiIr3Sn4", "space_group": "P-4m2", "property": "magnetic moments under pressure", "method": {"name": "r²SCAN, from cells of slightly less and more volume with the shape and atoms relaxed, at 0 K", "program": "dft", "known_error": "In our tests of r²SCAN on three strongly magnetic metals, the net moment's fall with pressure was within 12% of the measured one in two of them, but three times too small in YFe₂, and in 29 crystals whose d ln m/d ln V was 1 or more, another meta-GGA found no magnetic order in half, and typically differed by a factor of two in the rest."}, "notes": ["The values leave out spin–orbit coupling."], "caution": "Some of these results are doubtful; see the notes after them.", "values": {"log_moment_slope_with_log_volume": 3.07, "hydrostatic_bulk_modulus_GPa": 124}, "structure": {"cell": {"a": 4.506, "c": 10.733}, "sites": [["La", "2g", 0, 0.5, 0.2483], ["Ni", "1a", 0, 0, 0], ["Ir", "1b", 0.5, 0.5, 0], ["Ir", "2g", 0, 0.5, 0.633], ["Sn", "1c", 0.5, 0.5, 0.5], ["Sn", "1d", 0, 0, 0.5], ["Sn", "2g", 0, 0.5, 0.8752]], "relaxed_in": "r²SCAN", "starting_structure": "a calculated one from the Alexandria database"}, "ground_state": {"method": "r²SCAN", "program": "dft", "energy_above_hull_meV_per_atom": 29, "magnetic_order": "antiferromagnetic"}, "notes_on_the_results": {"notes": ["With 2% less and more volume (steps of 0.02 in ln V), and the shape and atoms relaxed, in the same magnetic order, the pressure changes by +2.59 and −2.36 GPa, which is a bulk modulus of 124 GPa. Each 1% of volume changes a by 0.43% and c by 0.14%.", "The integral of the spin density's size, which is 0.10 μB per atom, changes by −6.47% when squeezed and by +5.82% when stretched, so d ln m/d ln V is 3.07.", "Its elastic constants didn't settle whether the structure is mechanically stable, and these results are for it with its symmetry kept.", "The remaining notes are on the crystal's structure and ground state.", "Only some starts reach its moments, and DFT often gives such a metal moments that the real one lacks, so this one's may not be real."]}, "run_times": {"this_property": ["r²SCAN relaxation in a fixed cell, 5 runs (20 atoms, 256 k-points, spin-polarised): from 83 s to 3.8 min (both of those: 3 steps) on 16 vCPUs, summing to 13 min."]}}